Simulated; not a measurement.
{"material": "amorphous Si₄₉H₂₉N₂₂ at 2.211 g/cm³", "family": "covalent amorphous films", "design": {"base": "Si", "second": "N", "second_percent": 22, "third": "H", "third_percent": 29, "fourth": null, "fourth_percent": 0, "packing": 92}, "nominal_atomic_percent": {"H": 29.0, "N": 22.0, "Si": 49.0}, "method": "One cell of this glass, which learned potentials quenched from the melt and DFT then relaxed. One cell's values scatter about the glass's. Springs hindered gas molecules from forming while it was hot, and where there is Si they also hinder any O from bonding to C or H. The density is an input. So fast a quench leaves far more dangling bonds than a real film has, and the composition may really crystallise or unmix. VASP then calculated the cells in r²SCAN+rVV10 at one k-point, without spin. A cell counts as relaxed if no force is over 0.15 eV/Å. A learned potential proposes how the ions follow a strain or a field, and directions in which it slides are pinned. That can leave one cell's modulus a fifth too high. The moduli are Voigt's averages, an upper bound. Neighbours are counted within 0.4 Å of the sum of their covalent radii but not across four-membered rings, and their means are over the atoms other than hydrogen. The mean bond length averages each kind of bond's median, and leaves out bonds to hydrogen. The formation energy is from the elements' crystals and molecules, whose runs had their own cutoff and k-meshes, with no correction. The electrons' responses are plain r²SCAN's. The spectrum is of independent electrons on a finer mesh, with the empty bands raised by HSE06's shift. The index is at 633 nm, from ε∞ in a finite field, with that spectrum's dispersion. A defect's absorption can pull a cell's index below √ε∞.", "check_against_measurements": {"summary": "Against measurements on deposited films, at their measured densities, this method's mean error, and its root-mean-square error in a change, were: Young's modulus 15% high and 31% (9 cases, and 4 with no value); index 31% high and 76% (10 cases, and 7 with no value); dielectric constant κ 4% low and 23% (13 cases, and 1 with no value). Over amorphous materials of all sorts, they were 1% high and 2% for 50 bond lengths, and 1% high and 13% for 53 coordination numbers. The index did no better than predicting no change. No formation energy or thermal conductivity was compared.", "properties": {"Young's modulus": {"bar": "missed, with an error in a change of 31%, against a bar of 22% and 143% for predicting no change", "least_change_taken_as_resolved": "37%"}, "dielectric constant κ": {"bar": "missed, with an error in a change of 23%, against a bar of 15% and 40% for predicting no change", "least_change_taken_as_resolved": "27%"}, "mean bond length": {"bar": "missed, with an error in a change of 2.7% among films, against a bar of 2% and 22% for predicting no change", "least_change_taken_as_resolved": "4%"}, "mean coordination number": {"bar": "missed, with an error in a change of 13% (15% among films), against a bar of 10% and 69% for predicting no change", "least_change_taken_as_resolved": "17%"}}, "failed": {"refractive index": "an error in a change of 76%, against a bar of 3.5% and 18% for predicting no change"}}, "atoms_in_the_cell": {"H": 37, "N": 27, "Si": 62}, "density_g_per_cm3": 2.211, "youngs_modulus_gpa": 86.993, "mean_coordination": 3.719, "mean_bond_length_angstrom": 2.046, "formation_energy_ev_per_atom": -0.269, "pressure_gpa": 1.305, "bulk_modulus_gpa": 57.975, "shear_modulus_gpa": 34.8, "hse06_gap_between_levels_at_gamma_ev": 0.757, "failures": ["It gave no response to a field. Its ε∞ was very uneven or far too large, as a level in the gap can make it, and is left out."], "structure_from_the_learned_potential": {"cubic_cell_side_angstrom": 11.744, "positions_angstrom": {"H": [[2.26, 7.107, 5.941], [6.265, 10.948, 6.192], [4.753, 11.444, 5.929], [4.822, 2.111, 6.85], [7.197, 3.666, 7.856], [1.686, 11.06, 10.006], [1.997, 0.409, 7.861], [3.05, 7.334, 1.58], [3.492, 7.386, 3.93], [0.442, 10.34, 0.215], [7.083, 5.42, 9.539], [7.049, 1.305, 7.723], [3.088, 10.295, 6.697], [4.055, 9.136, 3.995], [3.267, 8.62, 8.898], [0.269, 10.251, 2.388], [2.887, 1.768, 5.569], [7.787, 8.624, 11.623], [8.66, 0.96, 0.743], [0.709, 8.255, 4.398], [7.836, 7.754, 9.259], [5.76, 2.021, 4.359], [2.258, 9.167, 4.806], [5.344, 7.475, 2.56], [5.511, 6.635, 0.15], [10.249, 10.984, 11.07], [0.888, 0.906, 3.38], [8.755, 2.044, 10.383], [1.834, 9.299, 2.113], [4.157, 0.408, 2.894], [4.464, 0.05, 11.705], [0.421, 1.772, 6.679], [4.524, 8.769, 6.157], [2.902, 5.844, 8.195], [1.191, 8.237, 7.494], [4.013, 11.728, 9.007], [7.413, 2.74, 5.239]], "N": [[9.054, 9.694, 4.543], [0.796, 9.086, 7.105], [10.33, 8.017, 0.224], [5.104, 9.607, 10.496], [11.214, 11.399, 7.952], [7.659, 0.146, 3.756], [8.985, 9.859, 1.878], [0.134, 6.324, 10.124], [6.7, 11.045, 0.936], [11.457, 10.326, 3.233], [1.019, 11.328, 5.576], [9.423, 10.438, 10.818], [8.645, 11.423, 6.593], [4.835, 11.58, 3.383], [0.014, 9.096, 9.705], [10.397, 7.701, 3.073], [10.329, 0.715, 4.609], [5.717, 0.04, 5.977], [2.154, 5.218, 8.459], [4.37, 9.608, 1.476], [7.106, 9.036, 6.335], [2.438, 8.913, 11.325], [7.286, 7.084, 4.399], [7.35, 10.319, 8.796], [4.881, 11.545, 8.517], [9.652, 9.119, 7.84], [6.562, 9.499, 3.369]], "Si": [[10.103, 6.901, 1.556], [7.515, 10.626, 2.428], [11.6, 7.083, 4.199], [7.584, 5.859, 5.637], [4.235, 4.727, 5.464], [7.461, 4.24, 0.175], [0.677, 5.183, 11.335], [5.625, 5.947, 6.966], [6.232, 2.789, 2.163], [8.317, 3.778, 4.663], [9.111, 3.489, 10.479], [0.539, 3.904, 5.274], [6.337, 6.495, 3.022], [2.641, 3.126, 6.119], [5.61, 8.411, 7.105], [10.67, 2.95, 2.246], [8.605, 3.99, 8.23], [11.37, 5.869, 6.293], [8.362, 11.361, 9.767], [2.812, 6.387, 4.766], [0.085, 11.703, 4.176], [5.666, 10.052, 8.917], [0.461, 5.566, 8.552], [1.135, 9.892, 10.737], [5.178, 10.523, 0.25], [1.241, 5.216, 3.467], [0.747, 0.404, 7.064], [7.505, 8.789, 4.657], [5.659, 5.131, 9.17], [4.912, 9.883, 3.094], [11.375, 3.139, 10.932], [7.974, 5.956, 1.528], [9.071, 9.252, 0.251], [8.444, 3.674, 2.323], [5.214, 2.817, 9.519], [9.223, 7.656, 8.721], [2.16, 3.464, 8.371], [9.631, 0.437, 7.878], [2.883, 8.76, 1.238], [3.102, 2.849, 10.449], [8.94, 11.444, 4.901], [8.215, 9.925, 7.335], [7.441, 0.609, 11.702], [10.035, 9.38, 3.174], [10.886, 7.718, 10.327], [10.403, 2.516, 4.717], [3.768, 8.484, 10.293], [11.732, 1.446, 0.745], [5.055, 4.491, 3.259], [10.027, 2.571, 7.178], [11.275, 9.688, 8.136], [9.242, 5.958, 7.198], [4.528, 6.361, 10.809], [6.006, 2.445, 11.634], [6.067, 0.594, 4.299], [2.194, 2.308, 0.829], [11.64, 3.276, 8.64], [5.589, 1.155, 7.69], [2.981, 4.21, 2.11], [2.933, 4.879, 11.619], [1.844, 9.893, 5.996], [11.462, 5.088, 1.676]]}}, "structure_relaxed_by_dft": {"cubic_cell_side_angstrom": 11.744, "positions_angstrom": {"H": [[2.25, 7.08, 5.925], [6.2, 10.902, 6.202], [4.703, 11.473, 5.995], [4.849, 2.138, 6.966], [7.169, 3.674, 7.838], [1.794, 11.006, 9.939], [2.032, 0.325, 7.86], [3.08, 7.223, 1.522], [3.519, 7.422, 3.902], [0.502, 10.434, 0.182], [7.085, 5.481, 9.543], [7.105, 1.282, 7.746], [3.098, 10.251, 6.622], [4.014, 9.168, 4.082], [3.233, 8.565, 8.879], [0.46, 9.962, 2.678], [2.943, 1.794, 5.614], [7.775, 8.663, 11.601], [8.53, 0.993, 0.756], [0.691, 8.228, 4.391], [7.814, 7.762, 9.225], [5.672, 2.046, 4.533], [2.166, 9.165, 4.726], [5.408, 7.48, 2.474], [5.418, 6.542, 0.182], [10.285, 10.987, 11.015], [0.894, 0.938, 3.37], [8.699, 1.952, 10.318], [1.763, 9.113, 2.13], [4.111, 0.436, 2.939], [4.371, 11.699, 11.692], [0.498, 1.787, 6.724], [4.526, 8.776, 6.168], [2.888, 5.91, 7.974], [1.154, 8.22, 7.427], [4.048, 11.743, 9.089], [7.42, 2.776, 5.151]], "N": [[9.03, 9.714, 4.542], [0.783, 9.098, 7.07], [10.324, 8.062, 0.225], [5.078, 9.528, 10.515], [11.223, 11.411, 7.947], [7.608, 0.143, 3.804], [8.938, 9.878, 1.893], [0.128, 6.372, 10.129], [6.634, 11.009, 0.944], [11.451, 10.329, 3.251], [1.019, 11.351, 5.564], [9.415, 10.486, 10.828], [8.669, 11.43, 6.614], [4.807, 11.603, 3.399], [0.018, 9.121, 9.699], [10.395, 7.732, 3.042], [10.314, 0.723, 4.576], [5.686, 0.027, 6.022], [2.203, 5.33, 8.448], [4.301, 9.572, 1.53], [7.097, 9.057, 6.347], [2.427, 8.872, 11.331], [7.292, 7.109, 4.395], [7.353, 10.321, 8.819], [4.911, 11.542, 8.591], [9.654, 9.125, 7.847], [6.517, 9.515, 3.397]], "Si": [[10.087, 6.916, 1.533], [7.467, 10.64, 2.45], [11.575, 7.061, 4.16], [7.585, 5.879, 5.634], [4.271, 4.743, 5.428], [7.389, 4.074, 0.237], [0.622, 5.182, 11.307], [5.633, 5.953, 6.965], [6.421, 2.736, 2.317], [8.343, 3.832, 4.631], [9.033, 3.408, 10.47], [0.563, 3.926, 5.234], [6.394, 6.513, 2.981], [2.651, 3.175, 6.098], [5.613, 8.401, 7.111], [10.773, 2.942, 2.269], [8.588, 3.968, 8.21], [11.376, 5.87, 6.279], [8.337, 11.396, 9.794], [2.829, 6.412, 4.723], [0.082, 11.727, 4.164], [5.674, 10.03, 8.957], [0.498, 5.682, 8.525], [1.17, 9.905, 10.716], [5.112, 10.451, 0.276], [1.31, 5.193, 3.423], [0.775, 0.403, 7.075], [7.489, 8.812, 4.666], [5.681, 5.106, 9.163], [4.857, 9.896, 3.142], [11.324, 3.176, 10.823], [7.961, 5.938, 1.425], [9.048, 9.301, 0.256], [8.584, 3.74, 2.299], [5.353, 2.806, 9.612], [9.214, 7.663, 8.722], [2.181, 3.557, 8.337], [9.644, 0.456, 7.896], [2.855, 8.661, 1.243], [3.163, 2.77, 10.292], [8.923, 11.464, 4.914], [8.216, 9.937, 7.35], [7.3, 0.629, 11.729], [10.014, 9.409, 3.17], [10.882, 7.763, 10.336], [10.416, 2.543, 4.747], [3.733, 8.412, 10.28], [0.148, 1.573, 0.672], [5.171, 4.496, 3.258], [10.035, 2.577, 7.153], [11.278, 9.698, 8.122], [9.253, 5.949, 7.197], [4.489, 6.284, 10.783], [5.693, 2.36, 0.131], [6.021, 0.627, 4.341], [2.382, 2.354, 0.725], [11.654, 3.381, 8.554], [5.639, 1.147, 7.755], [3.108, 4.189, 2.083], [2.881, 4.801, 11.553], [1.824, 9.896, 5.946], [11.479, 5.108, 1.684]]}}, "run_times": ["melt and quenches on learned NEPs in LAMMPS, and an anneal on PET-MAD-S 1.6, 6 runs (125 to 126 atoms): 3,873 to 4,157 s each on 4 vCPUs (Intel Xeon).", "r²SCAN+rVV10 relaxation in VASP, 6 runs (125 to 126 atoms): 758 to 1,359 s each on 16 vCPUs (AMD EPYC, Intel Xeon).", "r²SCAN response to a field in VASP, 3 runs (125 to 126 atoms): 730 to 3,252 s each on 16 vCPUs (AMD EPYC, Intel Xeon).", "r²SCAN+rVV10 force constants in VASP, 3 runs (125 to 126 atoms): 452 to 647 s each on 16 vCPUs (Intel Xeon).", "r²SCAN+rVV10 elastic constants in VASP, 6 runs (125 to 126 atoms): 1,234 to 1,923 s each on 16 vCPUs (AMD EPYC, Intel Xeon).", "HSE06 levels in VASP, 4 runs (125 to 126 atoms): 76 to 172 s each on 16 vCPUs (AMD EPYC).", "r²SCAN optical spectrum in VASP, 4 runs (125 to 126 atoms): 490 to 770 s each on 16 vCPUs (AMD EPYC).", "r²SCAN response to a field in VASP, with no result: 8,712 s on 16 vCPUs (AMD EPYC)."]}